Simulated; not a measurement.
{"formula": "PaTc2Al", "space_group": "P4/mmm", "property": "relaxed structure and formation energy", "method": {"name": "r²SCAN", "program": "dft", "known_error": "On compounds of Pa to Cm in our tests, with or without rVV10, it missed over 50 measured formation enthalpies by 0.07 to 0.08 eV per atom and 147 volumes by 2.2% on average. Its competing phases and elements may have used any of our builds. Put on one zero, their energies agreed within 0.13 meV per atom in nine of ten, but about one magnetic run in fifty ended in another state."}, "notes": ["A learned potential took the relaxation's first steps, and DFT finished it. No distortion of lower symmetry was looked for, except any that an order of spins or orbitals brings, so the crystal may be unstable against one.", "The values with spin–orbit coupling rest on a further run, with no atom moved. All the others leave it out. With Pa to Cm we haven't tested the coupling's effect on the formation energy against measurement, and it can differ much between functionals and between programs.", "The hull is built from a list of measured and predicted phases of these elements, in the same method. Most of those were relaxed by a learned potential and then loosely by DFT, which in a few left the potential's cell as it was.", "In our tests the cohesive energies of 22 transition metals missed by 0.4 eV per atom on average, and a compound carries its elements' errors in proportion.", "In our tests the cohesive energies of Th to Cm missed by up to 1 eV per atom.", "The density takes Tc's mass number as 98.", "The states at the Fermi level are averaged over about 0.1 eV.", "Few compounds of Pa have been made, so a missing competing phase is likelier than usual.", "DFT can miss strong correlation in the 5f bands of protactinium, so the real states at the Fermi level may be quite different."], "structure": {"cell": {"a": 4.489, "c": 3.363}, "sites": [["Pa", "1a", 0, 0, 0], ["Tc", "2e", 0, 0.5, 0.5], ["Al", "1c", 0.5, 0.5, 0]], "relaxed_in": "r²SCAN", "before_relaxation": {"source": "a calculated one from the Open Quantum Materials Database", "space_group": "P4/mmm", "cell": {"a": 4.483, "c": 3.419}, "sites": [["Pa", "1a", 0, 0, 0], ["Tc", "2e", 0, 0.5, 0.5], ["Al", "1c", 0.5, 0.5, 0]]}}, "values": {"formation_energy_eV_per_atom": -0.419, "energy_above_hull_meV_per_atom": 11, "cohesive_energy_eV_per_atom": 6.04, "band_gap_eV": 0.0, "states_at_fermi_level_per_eV_per_atom": 0.82, "unenhanced_sommerfeld_coefficient_mJ_per_K2_per_mol_of_atoms": 1.94, "density_g_per_cm3": 11.12, "volume_Å3_per_atom": 16.94, "magnetic_order": "none", "formation_energy_with_spin_orbit_eV_per_atom": -0.452, "band_gap_with_spin_orbit_eV": 0.0, "states_at_fermi_level_with_spin_orbit_per_eV_per_atom": 0.81, "dimensions_of_bonding": 3, "is_polar": false, "nearest_neighbours_Å": {"Pa–Tc": 2.8, "Tc–Al": 2.8}, "neighbours": {"Pa": "8 Tc at 2.80 Å, 4 Al at 3.17 Å and 2 Pa at 3.36 Å", "Tc": "4 Pa at 2.80 Å, 4 Al at 2.80 Å and 4 Tc at 3.17 Å", "Al": "8 Tc at 2.80 Å and 4 Pa at 3.17 Å"}, "shortest_distances_of_other_pairs_Å": {"Al–Al": 3.36}, "lowest_mixture_of_other_formulas": [{"formula": "Tc2Al", "space_group": "I4/mmm", "share_of_atoms": 0.375, "formation_energy_eV_per_atom": -0.46, "structure_is_from": "the Materials Project"}, {"formula": "PaTcAl", "space_group": "C2/m", "share_of_atoms": 0.375, "formation_energy_eV_per_atom": -0.473, "structure_is_from": "OQMD"}, {"formula": "PaTc", "space_group": "Cmcm", "share_of_atoms": 0.25, "formation_energy_eV_per_atom": -0.32, "structure_is_from": "OQMD"}], "energy_above_that_mixture_meV_per_atom": 11}, "notes_on_the_results": {"notes": ["The formation energy is relative to tetragonal Pa, hcp Tc and fcc Al.", "Another structure of this formula, one from the Materials Project in space group Fm-3m, lies 37 meV per atom above the crystal.", "The relaxed crystal is itself among the listed phases, one from Alexandria.", "Technetium and protactinium have no stable isotopes, so this crystal is radioactive.", "No lower state came from starting with parallel or opposed spins."]}, "run_times": {"relaxation_and_ground_state": ["The learned potential PET-MAD, first guess at the structure, which DFT may not use (4 atoms): 13 s on 4 vCPUs (AMD EPYC).", "r²SCAN single point, 11 runs: from 6 s (4 atoms, 448 k-points, light settings) to 23 s (8 atoms, 256 k-points, spin-polarised, light settings) on 4 vCPUs (Intel Xeon), summing to 2.5 min.", "r²SCAN relaxation (4 atoms, 588 k-points, 5 steps): 12 s on 4 vCPUs (Intel Xeon).", "r²SCAN relaxation (4 atoms, 3,146 k-points, 5 steps): 12 s on 16 vCPUs (Intel Xeon).", "r²SCAN single point with band energies (4 atoms, 576 k-points, bands at 312 k-points): 12 s on 4 vCPUs (Intel Xeon).", "r²SCAN single point with density of states (4 atoms, 2,000 k-points): 20 s on 4 vCPUs (Intel Xeon).", "r²SCAN+SOC single point with density of states (4 atoms, 2,000 k-points): 16 s on 16 vCPUs (Intel Xeon).", "Together these used 21 vCPU-minutes."]}}